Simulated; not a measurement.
{"formula": "Li3Al2", "space_group": "R-3m", "property": "relaxed structure and ground state", "method": {"name": "PBE+D3", "program": "dft", "in_general": "The crystal is relaxed with density functional theory in a plane-wave PAW code, using PBE+D3, with spin. That is PBE, a GGA functional, with the D3(BJ) correction for dispersion forces. DFT starts from a learned potential's guess (PET-MAD or PET-OMat) where that lies near the starting structure, and from the starting structure too where the guess goes far. A few collinear magnetic orders are tried wherever a moment survives, and the relaxation keeps the starting symmetry unless such an order lowers it. All this is at 0 K, for perfectly ordered crystals, without zero-point energy, spin–orbit coupling or a Hubbard U."}, "structure": {"cell": {"a": 4.364, "c": 13.699}, "sites": [["Li", "3a", 0, 0, 0], ["Li", "6c", 0, 0, 0.4031], ["Al", "6c", 0, 0, 0.1991]], "relaxed_in": "PBE+D3", "starting_structure": "a calculated one from the Materials Project", "before_relaxation": {"space_group": "R-3m", "cell": {"a": 4.434, "c": 14.119}, "sites": [["Li", "3a", 0, 0, 0], ["Li", "6c", 0, 0, 0.4022], ["Al", "6c", 0, 0, 0.1964]]}}, "values": {"volume_Å3_per_atom": 15.06, "density_g_per_cm3": 1.65, "formation_energy_eV_per_atom": -0.214, "band_gap_eV": 0.0, "magnetic_order": "none"}, "notes_on_the_results": {"notes": ["Relaxed Li₃Al₂: space group R-3m, 5 atoms in the primitive cell, 15.06 Å³ per atom, 1.65 g/cm³", "Neighbours: Li1 has 6 Li at 2.69 Å and 8 Al (2 at 2.73 and 6 at 3.12 Å). Li2 has 7 Li (1 at 2.66, 3 at 2.69 and 3 at 3.16 Å) and 7 Al (3 at 2.67, 1 at 2.79 and 3 at 3.08 Å). Al has 11 Li at 2.67 to 3.12 Å and 3 Al at 2.67 Å.", "Formation energy: −0.214 eV per atom, from bcc Li (space group Im-3m) and fcc Al (space group Fm-3m).", "Magnetism: no moments survive from a start with parallel spins.", "Band gap (PBE+D3): none, so it is a metal. The density of states at the Fermi level, averaged over about 0.1 eV, is 0.19 per eV per atom."]}, "run_times": {"this_calculation": ["PBE+D3 single point, 4 runs (5 atoms): from 3 s (100 k-points, spin-polarised) to 4 s (448 k-points, light settings) on 4 vCPUs, summing to 15 s.", "PBE+D3 relaxation, 2 runs (5 atoms): 5 s (675 k-points, 6 steps) and 8 s (11×11×11 k-mesh, 4 steps) on 4 vCPUs.", "PBE+D3 single point with band energies (5 atoms, 675 k-points, bands at 292 k-points): 5 s on 4 vCPUs (Intel Xeon).", "s-dftd3, D3 dispersion energies at several volumes (5 atoms): 1 s on 4 vCPUs (Intel Xeon).", "Together these used 2.3 vCPU-minutes."]}}